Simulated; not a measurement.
{"formula": "Rb2NaVOF5", "space_group": "I4mm", "property": "magnetic ground state among collinear orders", "method": {"name": "r²SCAN+U (U = 1 eV on V)", "program": "dft", "known_error": "On oxides and halides with a U in our tests, it told rightly whether a magnet has a net moment or is an antiferromagnet in 158 of 184, missed measured ordered moments by 0.3 μB on average, and gave an order to 10 of 11 that really have none. Its competing phases and elements may have used any of our builds. Put on one zero, their energies agreed within 0.13 meV per atom in nine of ten, but about one magnetic run in fifty ended in another state."}, "notes": ["The moments are spins alone, and a site's is that within a sphere whose radius is about 0.4 of its atom's shortest bond.", "In our tests on five chlorides and bromides, the gap in r²SCAN with a U was up to 1.5 eV too narrow. We have tested no fluoride, whose gap may be several eV too narrow.", "A U can give moments to a compound with one d electron that really has none, as it does the metal SrVO₃, and VO₂, whose ions really pair."], "caution": "Some of these results are doubtful; see the notes after them.", "structure": {"cell": {"a": 5.979, "c": 8.342}, "sites": [["Rb", "4b", 0, 0.5, 0], ["Na", "2a", 0, 0, 0.2486], ["V", "2a", 0, 0, 0.7335], ["O", "2a", 0, 0, 0.5369], ["F", "2a", 0, 0, 0.9765], ["F", "8c", 0.229, 0.229, 0.7574]], "relaxed_in": "r²SCAN+U (U = 1 eV on V)", "starting_structure": "a calculated one from the Alexandria database"}, "values": {"magnetic_order": "ferromagnetic", "kind_of_order_is_decided_in_this_method": false, "net_moment_μB_per_formula_unit": 1.0, "magnetisation_T": 0.078, "site_moments_μB": {"V": 0.75, "O": -0.11}, "list_of_orders": [{"order": "spins opposed in half of the V–V pairs at 5.94 Å and all at 5.98 Å", "energy_meV_per_magnetic_atom": -0.1}, {"order": "spins opposed in half of the V–V pairs at 5.94 Å and half at 5.98 Å", "energy_meV_per_magnetic_atom": -0.1}, {"order": "parallel spins", "energy_meV_per_magnetic_atom": 0}, {"order": "spins opposed in all of the V–V pairs at 5.94 Å and none at 5.98 Å", "energy_meV_per_magnetic_atom": 0.0}]}, "ground_state": {"method": "r²SCAN+U", "program": "dft", "energy_above_hull_meV_per_atom": 0}, "notes_on_the_results": {"notes": ["By their coarse meshes of k-points, the list's energies can be several meV off.", "The lowest orders that were compared lie within 1 meV per magnetic atom of each other, so in this method the crystal would order only below about 10 K, if at all, unless other pairs of spins couple more strongly.", "The magnetic order is undecided, since the lowest states are too close to rank with confidence. One of them has opposed spins and no net moment, and the values are for another.", "No state is clearly lower than this one, of those found from five collinear starts. The list's distances and energies, per V, are from rougher runs with fewer k-points, on the structure relaxed from parallel spins. With the full k-points, and relaxed only where that promised a gain, the best other state lies 0.1 meV per V lower. That is so slight that parallel spins are shown by convention. The gap depends on the order: in r²SCAN+U and on the same k-points, another state, with opposed spins and no net moment, has a gap that is 0.10 eV wider. The list leaves out the state without moments, which lies at +961.", "The electrons with a U may settle in several states, and this is the lowest that a search found in this cell."]}}